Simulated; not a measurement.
{"material": "amorphous Hf₀.₆Si₀.₄O₁.₂₂N₀.₅₂ on monolayer WSe₂", "family": "amorphous insulators on monolayer channels", "design": {"channel": "WSe2", "host": "Hf", "guest": "Si", "share": 0.4, "nitrogen": 0.3}, "what": "one periodic stack of amorphous Hf₀.₆Si₀.₄O₁.₂₂N₀.₅₂ and monolayer WSe₂, with two interfaces", "formula": "Hf29W12H8N26O61Se24Si19", "method": "A stack is periodic, with one perfect trigonal prismatic sheet of 12 formula units between the two faces of a film of the insulator. The film was melted and quenched alone by the learned potential PET-MAD, with every mass set to 25 u, and four hydrogens on each face, which extra anions balance (two H₂O in an oxide). Restraints kept it within 21 Å, the anions apart, and each hydrogen on an anion near its face. That potential, with D3's dispersion, laid the sheet on the film and set the stack's height. Then r²SCAN+rVV10 relaxed its atoms for up to about eight steps at Γ, and r²SCAN at one other k-point lined up the sheet and the film's middle by the potentials at their atoms. The insulator's edges are medians over 6 cells of the glass alone, which PET-MAD quenched and r²SCAN relaxed. They are from PBE0 with 1/ε∞ of exact exchange, in one snapshot of PET-MAD's zero-point and 300 K vibrations. The sheet is cut from the 2H crystal, as r²SCAN+rVV10 relaxes that. Its edges are the free sheet's in HSE06, each moved as spin–orbit coupling moves r²SCAN's. The code is our DFT code, but for the crystal, the spin–orbit shifts and the glass's ε∞, which are VASP's.", "check_against_measurements": {"summary": "This method failed its check, against 20 barriers for holes by photoemission on MoS₂ and WS₂ of one or more layers. A change of insulator was 1.31 eV off (root mean square), where 0.5 was allowed and predicting no change gives 1.28. The values were 1.0 eV off, and the worst, one each of TiO₂ and ZnO, 2.5 eV. Three changes of channel on silica were 0.95 eV off, against 0.57. Six conduction edges by internal photoemission were from 0.4 eV too low to 1.4 eV too high. These figures are from before hydrogen was tethered to the anions in the melt. The channel's gap, which the barrier for electrons subtracts, is unchecked, as are the density, the permittivity and the bonds.", "properties": {}}, "caveats": ["The barriers rest on the dipoles of the film's faces, which the potential and the assumed amount of hydrogen set, and the standard errors leave that out. The potential feels no long-range field, and nothing keeps a film unpolarised. So a stack's barriers are for the film's middle, between faces whose own can differ by 2 eV. An insulator that is grown on a sheet may meet it quite differently, and its screening of the sheet's gap isn't included.", "A stack has a gap if r²SCAN gives it over 0.3 eV at its one k-point. The others are averaged in, and the mean is unsound if they are the majority.", "By our own rule, a cell is partly crystallised if its cations' strongest Bragg peak is over half a perfect crystal's. Glassy ones have 0.15 to 0.4 of it, and some lie between.", "The hybrid's gaps of these glasses can miss those of real films by about 2 eV either way. Silica's is 9.9 eV against a measured 8.9 (Afanas'ev and Stesmans, 2000).", "The quick quench leaves defects in some films, such as molecules of water, or silicon with under four anions."], "this_stack": {"electron_barrier_ev": 0.961, "hole_barrier_ev": 2.449, "r2scan_gap_at_one_k_point_ev": 2.301}, "mean_of_all_stacks": {"electron_barrier_ev": 1.407, "hole_barrier_ev": 1.985, "percent_with_a_gap": 100.0}, "partly_crystallised": false, "strongest_bragg_peak_of_the_cations": 0.242, "closest_pair_across_without_hydrogen": {"atoms": "Se–O", "angstrom": 3.14}, "hydrogens_on_no_anion": 0, "quench_ps": 14.7, "structure_from_learned_potential": {"lattice_angstrom": [[11.424, 0.0, 0.0], [-5.712, 9.894, 0.0], [0.0, 0.0, 26.975]], "sites_fractional": [["W", 0.1652, 0.6793, 0.0512], ["Se", 0.8297, 0.3446, 0.9898], ["Se", 0.8324, 0.3459, 0.1132], ["W", 0.3306, 0.0112, 0.0523], ["Se", 0.998, 0.6783, 0.9894], ["Se", 0.9987, 0.6794, 0.1128], ["W", 0.1646, 0.1785, 0.0512], ["Se", 0.831, 0.8444, 0.9894], ["Se", 0.8318, 0.8458, 0.113], ["W", 0.3315, 0.5124, 0.0516], ["Se", 0.9983, 0.1784, 0.9892], ["Se", 0.9969, 0.1782, 0.1116], ["W", 0.4976, 0.8451, 0.0517], ["Se", 0.1656, 0.5125, 0.9895], ["Se", 0.1638, 0.5119, 0.1128], ["W", 0.4982, 0.3472, 0.0529], ["Se", 0.1657, 0.0119, 0.9898], ["Se", 0.1633, 0.0117, 0.1133], ["W", 0.6647, 0.6788, 0.0517], ["Se", 0.3327, 0.3459, 0.9903], ["Se", 0.3294, 0.3453, 0.1137], ["W", 0.8309, 0.0111, 0.0509], ["Se", 0.4982, 0.6787, 0.9899], ["Se", 0.498, 0.6787, 0.1134], ["W", 0.6647, 0.1787, 0.0523], ["Se", 0.3321, 0.8466, 0.9897], ["Se", 0.3309, 0.8444, 0.1135], ["W", 0.8317, 0.5124, 0.0516], ["Se", 0.497, 0.1808, 0.9924], ["Se", 0.4979, 0.1787, 0.1141], ["W", 0.998, 0.8451, 0.0512], ["Se", 0.664, 0.5115, 0.9904], ["Se", 0.6665, 0.5138, 0.114], ["W", 0.9978, 0.3455, 0.0508], ["Se", 0.664, 0.012, 0.9902], ["Se", 0.6652, 0.0114, 0.1133], ["N", 0.6421, 0.1162, 0.4907], ["O", 0.6423, 0.5284, 0.3912], ["O", 0.0698, 0.6804, 0.6703], ["O", 0.797, 0.6954, 0.2843], ["Hf", 0.054, 0.8388, 0.6588], ["O", 0.5235, 0.7613, 0.6426], ["O", 0.1732, 0.1301, 0.5431], ["Hf", 0.9837, 0.9579, 0.7645], ["N", 0.579, 0.9677, 0.5841], ["O", 0.5831, 0.9043, 0.8323], ["Hf", 0.0033, 0.7914, 0.4383], ["N", 0.9985, 0.3894, 0.3906], ["O", 0.7982, 0.1117, 0.3862], ["Hf", 0.7441, 0.5009, 0.4692], ["O", 0.9043, 0.8795, 0.6837], ["Si", 0.1346, 0.1981, 0.5881], ["N", 0.8395, 0.0319, 0.2927], ["O", 0.4826, 0.2254, 0.6068], ["O", 0.9474, 0.3435, 0.4869], ["N", 0.8612, 0.2706, 0.7964], ["Hf", 0.5442, 0.4838, 0.8211], ["N", 0.0067, 0.0969, 0.627], ["O", 0.2293, 0.5608, 0.515], ["Hf", 0.859, 0.8687, 0.3157], ["O", 0.534, 0.2629, 0.3444], ["Si", 0.2147, 0.2444, 0.3482], ["Si", 0.5296, 0.7865, 0.4836], ["O", 0.2854, 0.7381, 0.5966], ["N", 0.747, 0.4765, 0.6439], ["Hf", 0.4638, 0.9843, 0.827], ["Hf", 0.1675, 0.5222, 0.7336], ["Si", 0.3485, 0.1636, 0.6431], ["Hf", 0.9263, 0.4901, 0.6693], ["Hf", 0.1469, 0.9307, 0.5458], ["O", 0.3448, 0.0215, 0.319], ["Hf", 0.8334, 0.4456, 0.7953], ["O", 0.517, 0.3649, 0.8793], ["O", 0.7304, 0.3642, 0.8572], ["Hf", 0.4593, 0.5186, 0.5174], ["O", 0.7334, 0.2504, 0.579], ["Hf", 0.3859, 0.9274, 0.6027], ["Hf", 0.0977, 0.2496, 0.6804], ["O", 0.3714, 0.3595, 0.7895], ["O", 0.4768, 0.1843, 0.8123], ["O", 0.1874, 0.0953, 0.3692], ["Si", 0.4431, 0.0534, 0.7206], ["O", 0.1835, 0.4506, 0.7954], ["O", 0.9395, 0.589, 0.4263], ["O", 0.2738, 0.7168, 0.746], ["Si", 0.3678, 0.4368, 0.6451], ["N", 0.3995, 0.8194, 0.4769], ["Hf", 0.4472, 0.0298, 0.4681], ["N", 0.6362, 0.0965, 0.3203], ["O", 0.9649, 0.5816, 0.2319], ["O", 0.3468, 0.3191, 0.314], ["Si", 0.9994, 0.6362, 0.5567], ["Hf", 0.8294, 0.2912, 0.3478], ["O", 0.6832, 0.8938, 0.4584], ["Hf", 0.1204, 0.3858, 0.4501], ["Hf", 0.6567, 0.3811, 0.5811], ["Hf", 0.8128, 0.1058, 0.4615], ["Hf", 0.5729, 0.8819, 0.7003], ["O", 0.7048, 0.351, 0.4168], ["N", 0.5881, 0.4467, 0.5198], ["O", 0.0632, 0.6261, 0.3417], ["N", 0.0205, 0.518, 0.5929], ["N", 0.2384, 0.9957, 0.6288], ["O", 0.5762, 0.0579, 0.7481], ["Hf", 0.9346, 0.6389, 0.2951], ["O", 0.1349, 0.0183, 0.8138], ["Hf", 0.1566, 0.7694, 0.7824], ["O", 0.8482, 0.5162, 0.5327], ["O", 0.3211, 0.978, 0.7604], ["Si", 0.4995, 0.0983, 0.3433], ["N", 0.2534, 0.474, 0.6707], ["Si", 0.6555, 0.4024, 0.369], ["O", 0.1633, 0.8684, 0.3936], ["O", 0.8912, 0.8225, 0.3854], ["Hf", 0.2224, 0.5422, 0.5953], ["Hf", 0.6847, 0.7312, 0.4093], ["Si", 0.8577, 0.97, 0.6491], ["O", 0.0913, 0.2267, 0.3154], ["O", 0.0044, 0.5494, 0.7481], ["N", 0.6811, 0.4909, 0.7718], ["O", 0.2797, 0.8393, 0.8405], ["O", 0.7616, 0.8792, 0.6033], ["O", 0.3912, 0.5025, 0.5892], ["O", 0.0797, 0.9591, 0.4785], ["O", 0.9207, 0.3004, 0.2857], ["O", 0.8069, 0.8962, 0.7999], ["N", 0.9792, 0.3394, 0.6906], ["O", 0.5008, 0.4721, 0.6747], ["N", 0.5465, 0.7299, 0.5396], ["Si", 0.6802, 0.1014, 0.55], ["Si", 0.1967, 0.9635, 0.3452], ["O", 0.5056, 0.6466, 0.4518], ["O", 0.9854, 0.6333, 0.8294], ["O", 0.1783, 0.6063, 0.4314], ["O", 0.5713, 0.7698, 0.7533], ["O", 0.0191, 0.1867, 0.2217], ["N", 0.1114, 0.3305, 0.5774], ["Si", 0.7139, 0.0048, 0.3359], ["N", 0.0004, 0.7705, 0.5859], ["O", 0.3412, 0.9837, 0.5378], ["Hf", 0.8053, 0.1981, 0.73], ["O", 0.2837, 0.3666, 0.4891], ["N", 0.1131, 0.7302, 0.5073], ["Si", 0.236, 0.693, 0.4856], ["O", 0.8301, 0.1142, 0.5419], ["O", 0.473, 0.034, 0.3977], ["N", 0.7729, 0.0204, 0.6895], ["O", 0.7842, 0.4502, 0.3295], ["Hf", 0.6133, 0.4027, 0.7046], ["O", 0.4364, 0.952, 0.6766], ["N", 0.4282, 0.1903, 0.7029], ["O", 0.0171, 0.1745, 0.4588], ["O", 0.8003, 0.6962, 0.4656], ["O", 0.2223, 0.314, 0.4015], ["Hf", 0.2081, 0.1725, 0.4621], ["N", 0.1186, 0.1443, 0.7355], ["N", 0.2719, 0.2612, 0.6339], ["O", 0.7549, 0.3407, 0.7208], ["O", 0.3629, 0.149, 0.4616], ["Hf", 0.2879, 0.1625, 0.7757], ["O", 0.5892, 0.6701, 0.8375], ["N", 0.676, 0.8429, 0.3532], ["N", 0.5347, 0.1086, 0.8881], ["Si", 0.6425, 0.8132, 0.8083], ["Si", 0.9664, 0.1876, 0.2776], ["Si", 0.603, 0.8283, 0.5904], ["Si", 0.5688, 0.2595, 0.8636], ["N", 0.0646, 0.878, 0.3024], ["Si", 0.0428, 0.5533, 0.3946], ["Hf", 0.9413, 0.3268, 0.5582], ["O", 0.0515, 0.8348, 0.7404], ["H", 0.1002, 0.9137, 0.2676], ["H", 0.9935, 0.5161, 0.2273], ["H", 0.4178, 0.2974, 0.3208], ["H", 0.1089, 0.2567, 0.2132], ["H", 0.2583, 0.4549, 0.8131], ["H", 0.5905, 0.0986, 0.915], ["H", 0.892, 0.2526, 0.8292], ["H", 0.9839, 0.6553, 0.8638]]}, "structure_after_r2scan": {"lattice_angstrom": [[11.424, 0.0, 0.0], [-5.712, 9.894, 0.0], [0.0, 0.0, 26.975]], "sites_fractional": [["W", 0.2349, 0.755, 0.0507], ["Se", 0.9006, 0.4215, 0.9887], ["Se", 0.9022, 0.422, 0.1127], ["W", 0.4014, 0.0878, 0.0509], ["Se", 0.068, 0.7546, 0.9887], ["Se", 0.0681, 0.7555, 0.1125], ["W", 0.2359, 0.2554, 0.0502], ["Se", 0.9011, 0.9214, 0.9886], ["Se", 0.902, 0.9218, 0.1129], ["W", 0.4013, 0.5883, 0.0508], ["Se", 0.0683, 0.2549, 0.9885], ["Se", 0.0696, 0.2562, 0.1116], ["W", 0.5676, 0.9214, 0.0511], ["Se", 0.2352, 0.5889, 0.9885], ["Se", 0.2342, 0.5881, 0.1126], ["W", 0.5684, 0.4231, 0.0513], ["Se", 0.2356, 0.0881, 0.9884], ["Se", 0.2345, 0.0884, 0.1124], ["W", 0.7352, 0.7552, 0.0509], ["Se", 0.4026, 0.4228, 0.9887], ["Se", 0.4008, 0.4216, 0.1128], ["W", 0.9019, 0.0879, 0.0508], ["Se", 0.5682, 0.7552, 0.989], ["Se", 0.568, 0.7548, 0.1128], ["W", 0.7352, 0.2552, 0.0513], ["Se", 0.401, 0.921, 0.9889], ["Se", 0.401, 0.9213, 0.113], ["W", 0.9011, 0.5883, 0.0509], ["Se", 0.5687, 0.257, 0.9903], ["Se", 0.5679, 0.2551, 0.1131], ["W", 0.0679, 0.9218, 0.0504], ["Se", 0.7345, 0.5884, 0.9888], ["Se", 0.7356, 0.5892, 0.1132], ["W", 0.0682, 0.4223, 0.0503], ["Se", 0.7352, 0.0882, 0.9896], ["Se", 0.7354, 0.088, 0.113], ["N", 0.6236, 0.1024, 0.4909], ["O", 0.6212, 0.5089, 0.3921], ["O", 0.0831, 0.645, 0.6705], ["O", 0.7743, 0.6763, 0.2901], ["Hf", 0.053, 0.8053, 0.6611], ["O", 0.5105, 0.7448, 0.6428], ["O", 0.1534, 0.107, 0.5482], ["Hf", 0.9648, 0.9265, 0.7582], ["N", 0.5644, 0.9527, 0.5862], ["O", 0.5787, 0.8886, 0.8312], ["Hf", 0.9813, 0.773, 0.4395], ["N", 0.9683, 0.3631, 0.3966], ["O", 0.7769, 0.0905, 0.3857], ["Hf", 0.7223, 0.4814, 0.4679], ["O", 0.9112, 0.8707, 0.6797], ["Si", 0.1227, 0.1855, 0.5922], ["N", 0.8035, 0.0052, 0.2899], ["O", 0.4661, 0.2145, 0.6097], ["O", 0.9324, 0.3216, 0.495], ["N", 0.8378, 0.2448, 0.7929], ["Hf", 0.5259, 0.4623, 0.8218], ["N", 0.9881, 0.1018, 0.6302], ["O", 0.221, 0.5458, 0.5119], ["Hf", 0.84, 0.8545, 0.3167], ["O", 0.5073, 0.2457, 0.3443], ["Si", 0.1824, 0.2147, 0.3503], ["Si", 0.5131, 0.7713, 0.484], ["O", 0.2725, 0.7247, 0.5926], ["N", 0.7312, 0.4637, 0.6425], ["Hf", 0.468, 0.9793, 0.831], ["Hf", 0.1605, 0.5498, 0.7275], ["Si", 0.3304, 0.1474, 0.6456], ["Hf", 0.9034, 0.4572, 0.6662], ["Hf", 0.1295, 0.9106, 0.5479], ["O", 0.3212, 0.9996, 0.3199], ["Hf", 0.8146, 0.4235, 0.7914], ["O", 0.5154, 0.3545, 0.8808], ["O", 0.7334, 0.3623, 0.8574], ["Hf", 0.4415, 0.5008, 0.5169], ["O", 0.7139, 0.2314, 0.5798], ["Hf", 0.3721, 0.9104, 0.6037], ["Hf", 0.092, 0.2533, 0.6894], ["O", 0.3466, 0.3315, 0.7932], ["O", 0.474, 0.1725, 0.8156], ["O", 0.1694, 0.0729, 0.3733], ["Si", 0.4272, 0.0319, 0.7217], ["O", 0.162, 0.404, 0.7665], ["O", 0.919, 0.5708, 0.4269], ["O", 0.2477, 0.7124, 0.7654], ["Si", 0.3528, 0.4274, 0.6456], ["N", 0.3825, 0.8037, 0.4761], ["Hf", 0.4281, 0.013, 0.4696], ["N", 0.6125, 0.0795, 0.3224], ["O", 0.9463, 0.5888, 0.229], ["O", 0.3099, 0.2925, 0.3139], ["Si", 0.9822, 0.6113, 0.5548], ["Hf", 0.805, 0.2718, 0.35], ["O", 0.6655, 0.8788, 0.4582], ["Hf", 0.1004, 0.3674, 0.4551], ["Hf", 0.6426, 0.3659, 0.5799], ["Hf", 0.7954, 0.0924, 0.4612], ["Hf", 0.5564, 0.8585, 0.7018], ["O", 0.6858, 0.3308, 0.4143], ["N", 0.5676, 0.4263, 0.5188], ["O", 0.0348, 0.5943, 0.3416], ["N", 0.0032, 0.4913, 0.5887], ["N", 0.2222, 0.9772, 0.6315], ["O", 0.5619, 0.0361, 0.7469], ["Hf", 0.9135, 0.6211, 0.2954], ["O", 0.1162, 0.9655, 0.8102], ["Hf", 0.1469, 0.7905, 0.8011], ["O", 0.8265, 0.5034, 0.532], ["O", 0.3153, 0.9678, 0.7651], ["Si", 0.4755, 0.0819, 0.3441], ["N", 0.2366, 0.4697, 0.6666], ["Si", 0.6327, 0.384, 0.3677], ["O", 0.1403, 0.8423, 0.3945], ["O", 0.8729, 0.8135, 0.3876], ["Hf", 0.208, 0.528, 0.5923], ["Hf", 0.6654, 0.7153, 0.4102], ["Si", 0.8499, 0.9581, 0.6495], ["O", 0.0502, 0.1752, 0.3186], ["O", 0.9699, 0.5049, 0.7412], ["N", 0.6593, 0.4673, 0.7707], ["O", 0.2848, 0.8569, 0.8536], ["O", 0.7515, 0.8653, 0.6042], ["O", 0.3818, 0.4864, 0.589], ["O", 0.0597, 0.9373, 0.4813], ["O", 0.9025, 0.2789, 0.2901], ["O", 0.7924, 0.8664, 0.7958], ["N", 0.9388, 0.2984, 0.6784], ["O", 0.4798, 0.4585, 0.6786], ["N", 0.5332, 0.7172, 0.5399], ["Si", 0.661, 0.0848, 0.5499], ["Si", 0.1747, 0.941, 0.3471], ["O", 0.4873, 0.6302, 0.4526], ["O", 0.9727, 0.6147, 0.8286], ["O", 0.1586, 0.5865, 0.4303], ["O", 0.5484, 0.7414, 0.7539], ["O", 0.9918, 0.1637, 0.2223], ["N", 0.113, 0.3197, 0.5719], ["Si", 0.6873, 0.9832, 0.3356], ["N", 0.9925, 0.7438, 0.5891], ["O", 0.3238, 0.9665, 0.5398], ["Hf", 0.7805, 0.1716, 0.7266], ["O", 0.2701, 0.3467, 0.4883], ["N", 0.0957, 0.7099, 0.5062], ["Si", 0.2196, 0.6757, 0.4837], ["O", 0.8054, 0.0868, 0.5412], ["O", 0.4503, 0.0219, 0.3992], ["N", 0.756, 0.9889, 0.6929], ["O", 0.7595, 0.4301, 0.3279], ["Hf", 0.595, 0.3852, 0.7028], ["O", 0.409, 0.9213, 0.6794], ["N", 0.4086, 0.1683, 0.7051], ["O", 0.995, 0.1518, 0.4618], ["O", 0.7796, 0.6767, 0.4658], ["O", 0.1911, 0.289, 0.4026], ["Hf", 0.1853, 0.1514, 0.4637], ["N", 0.1064, 0.121, 0.7382], ["N", 0.255, 0.2481, 0.6389], ["O", 0.7251, 0.3111, 0.7169], ["O", 0.3394, 0.1276, 0.4647], ["Hf", 0.2729, 0.1369, 0.7767], ["O", 0.5777, 0.65, 0.8382], ["N", 0.6547, 0.8243, 0.3544], ["N", 0.5532, 0.1079, 0.8897], ["Si", 0.6292, 0.79, 0.8075], ["Si", 0.9363, 0.1593, 0.278], ["Si", 0.5923, 0.8144, 0.5908], ["Si", 0.5726, 0.2533, 0.8656], ["N", 0.0432, 0.858, 0.3045], ["Si", 0.0191, 0.5297, 0.3959], ["Hf", 0.9282, 0.2889, 0.5664], ["O", 0.0334, 0.798, 0.7388], ["H", 0.0783, 0.8917, 0.2694], ["H", 0.9853, 0.5411, 0.2132], ["H", 0.3865, 0.2794, 0.3201], ["H", 0.0762, 0.2405, 0.2124], ["H", 0.2251, 0.3791, 0.7817], ["H", 0.6195, 0.1071, 0.9142], ["H", 0.8523, 0.2179, 0.8273], ["H", 0.951, 0.5995, 0.8636]]}, "definitions": "The barrier for holes is the channel's valence edge less the insulator's, and that for electrons is the insulator's conduction edge less the channel's. By our own rule, the glass's valence edge passes over one filled level for every 20 anions, which in oxides usually puts it 0.2 to 0.7 eV under the highest, and with nitrogen can put it further. Its conduction edge passes over up to as many empty levels that are spread over fewer than ten atoms.", "run_times": ["r²SCAN and HSE06 on the channel in our DFT code, 2 runs (3 to 12 atoms): 24 to 45 s each on 16 vCPUs (AMD EPYC, Intel Xeon).", "melt, quench and vibrations of the glass with PET-MAD, 6 runs (110 atoms): 1,594 to 2,235 s each on 4 vCPUs (AMD EPYC).", "r²SCAN relaxation of the glass in our DFT code, 6 runs (110 atoms): 132 to 493 s each on 16 vCPUs (AMD EPYC, Intel Xeon).", "levels of the glass in our DFT code, once with HSE06 and twice with dielectric-dependent PBE0, 6 runs (110 atoms): 408 to 631 s each on 16 vCPUs (AMD EPYC, Intel Xeon).", "melt and quench of the film with PET-MAD, 16 runs (143 atoms): 850 to 3,036 s each on 4 vCPUs (AMD EPYC, Intel Xeon).", "relaxation of the sheet on the film with PET-MAD and D3, 16 runs (179 atoms): 401 to 699 s each on 4 vCPUs (AMD EPYC).", "r²SCAN+rVV10 relaxation of the stack in our DFT code, 16 runs (179 atoms): 106 to 358 s each on 16 vCPUs (AMD EPYC, Intel Xeon)."]}